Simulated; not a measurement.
{"formula": "Cr2Pt9Ga", "space_group": "P4/mmm", "property": "plasma frequency and Fermi velocity", "method": {"name": "r²SCAN", "program": "The DFT code and BoltzTraP2 26.3.1", "known_error": "In our tests on 28 metals, its plasma frequencies missed the measured ones by 13% in the median and were mostly too high, most of all in the magnets Fe and FeSn, at 1.7 and 2.6 times the measured."}, "notes": ["BoltzTraP2 interpolated the bands from 5066 irreducible k-points. The sums over the Fermi surface are at 300 K, without spin–orbit coupling. The plasma frequency is Drude's, unscreened. All electrons are taken to have one mean free path λ, which isn't calculated. Correlations that make electrons heavier are left out.", "These are the figures of the magnetic order that is given, and can change much with that order.", "The remaining notes are on the crystal's structure and ground state.", "r²SCAN puts the magnetic metals Cr, Fe and Co too low in energy beside many of their compounds, so one that has been made can seem unstable, most of all where that element is among its competing phases.", "r²SCAN can give a metal moments that are too large, or that the real one lacks, and can choose the wrong order."], "structure": {"cell": {"a": 3.9, "c": 11.71}, "sites": [["Cr", "2g", 0, 0, 0.3354], ["Pt", "1c", 0.5, 0.5, 0], ["Pt", "2e", 0, 0.5, 0.5], ["Pt", "2h", 0.5, 0.5, 0.3328], ["Pt", "4i", 0, 0.5, 0.1675], ["Ga", "1a", 0, 0, 0]], "relaxed_in": "r²SCAN", "starting_structure": "a calculated one from the Alexandria database"}, "values": {"plasma_frequency_eV": 4.24, "rms_fermi_velocity_1e5_m_per_s": 3.13, "resistivity_times_mean_free_path_1e-16_ohm_m2": 9.81, "lowest_plasma_frequency_eV": 3.3, "highest_plasma_frequency_eV": 4.64, "resistivity_times_mean_free_path_along_best_axis_1e-16_ohm_m2": 8.23, "resistivity_times_mean_free_path_along_worst_axis_1e-16_ohm_m2": 15.9, "spin_polarisation_of_current_percent": 4}, "ground_state": {"method": "r²SCAN", "program": "dft", "energy_above_hull_meV_per_atom": 6, "magnetic_order": "ferromagnetic"}, "notes_on_the_results": {"notes": ["The plasma frequency is 4.64 eV in the ab plane and 3.30 along c, with a root mean square of 4.24.", "The resistivity times λ is 8.23 × 10⁻¹⁶ Ω m² in the ab plane and 15.9 along c, with a harmonic mean of 9.81.", "The mean plasma frequency is 3.06 eV for the majority spin and 2.94 eV for the minority spin, which add in squares. In these sums the two spins have 0.73 and 0.32 states per eV and atom, with root-mean-square velocities of 2.70 and 3.94 × 10⁵ m/s. With one relaxation time, the current's spin polarisation is 4%, in favour of the majority spin."]}, "run_times": {"this_property": ["r²SCAN single point with band energies, 28 runs (12 atoms, 1,024 k-points, spin-polarised): from 31 s (bands at 56 k-points) to 74 s (bands at 300 k-points) on 16 vCPUs (AMD EPYC), summing to 25 min.", "BoltzTraP2, band interpolation and Boltzmann transport, 5 runs (12 atoms): from 7 s (23 bands, 126 irreducible k-points) to 30 s (24 bands, 1,836 irreducible k-points) on 4 vCPUs (Intel Xeon), summing to 66 s.", "BoltzTraP2, band interpolation and Boltzmann transport (12 atoms, 24 bands, 5,066 irreducible k-points): 3.0 min on 32 vCPUs (AMD EPYC).", "Together these used 8.3 vCPU-hours."]}}